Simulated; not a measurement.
{"series": "On fluorinated rutile SnO₂(110), with 9.3 F per nm², a compound of Si hands one Cl to one Sn atom, and leaves with one of the surface's halogen atoms", "what_changes": "the ligands that stay", "about": "These values are gathered from the members' own records, and the series may have further members that aren't given here. A pair of members is compared in the methods that have both. The methods disagree on it if two put it in opposite orders, each by more than any stated margin, and it's otherwise too close to tell if one is within that margin. Signs are counted likewise. A percentage is null where the mean size is within the margin. Agreement between methods doesn't show that they're right.", "quantities": [{"quantity": "the barrier from the lowest earlier minimum on the surface to the saddle, in eV", "methods_and_checks": ["A model of a step in thermal atomic layer etching. Materials and reagents are varied systematically, so this pair needn't be a known or workable etch. A star marks what is bound to the surface. Each gas is the one written molecule, though some would condense or form dimers, as those of Al and Ga do strongly. Plane-wave PAW DFT on slabs in the DFT code, with no zero-point terms. A learned potential proposed the structures, r²SCAN+rVV10 converged them, and any other method is a single point on those. This sort missed our check against the temperatures at which chlorosilanes begin to exchange Cl for F on fluoride powders, which tests only an order. Over 14 cases, the path's highest point over the free reagent in r²SCAN+rVV10 put 16 of 22 like pairs (73%) in the measured order, where the mark was 75% and chance gives 50%. No other reagent or sort of surface was tested. Si(CH₃)₄, which doesn't react, lay above SiCl₄ on 5 of the 5 fluorides that have both values, where the mark was 5 of 6. No single step's measured barrier was found. RPBE has no dispersion term, so can put a state that dispersion binds, as it does a large adsorbed molecule, far too high. The methods' agreement is therefore also counted without it. A search with twice the effort and another seed led DFT to a highest saddle or a product over 0.1 eV lower in 8 of 28 repeated cases (by up to 1.19 eV), and to another sort of outcome in 3. On bare oxides alone, it found a lower one in 4 of 7. "], "members": [{"member": "SiCl₄", "note": "F* + SiCl₄ → Cl* + SiFCl₃. Si goes to a terminal F of the same Sn atom. Its own record lists a doubt.", "r²SCAN+rVV10": 1.14, "HSE06-D3(BJ)": 1.24, "rev-vdW-DF2": 1.12, "RPBE": 1.68}, {"member": "SiHCl(CH₃)₂", "note": "F* + SiHCl(CH₃)₂ → Cl* + SiHF(CH₃)₂. Si goes to a terminal F of the same Sn atom. Its own record lists a doubt.", "r²SCAN+rVV10": 1.09, "HSE06-D3(BJ)": 1.17, "rev-vdW-DF2": 1.08, "RPBE": 1.6}], "agreement": {"margin": 0.03, "all methods but RPBE": {"on_each_member's_sign": {"agree": 2, "disagree": 0}, "on_each_pair's_order": {"agree": 1, "disagree": 0}}, "all methods": {"on_each_member's_sign": {"agree": 2, "disagree": 0}, "on_each_pair's_order": {"agree": 1, "disagree": 0}}, "HSE06-D3(BJ) against r²SCAN+rVV10": {"on_each_member's_sign": {"agree": 2, "disagree": 0}, "on_each_pair's_order": {"agree": 1, "disagree": 0}, "mean_difference": 0.09, "mean_absolute_difference_as_percent_of_the_mean_size": 8.1, "mean_absolute_difference_in_changes_between_members_as_percent_of_their_mean_size": 40.0}, "rev-vdW-DF2 against r²SCAN+rVV10": {"on_each_member's_sign": {"agree": 2, "disagree": 0}, "on_each_pair's_order": {"agree": 1, "disagree": 0}, "mean_difference": -0.015, "mean_absolute_difference_as_percent_of_the_mean_size": 1.3, "mean_absolute_difference_in_changes_between_members_as_percent_of_their_mean_size": 20.0}, "RPBE against r²SCAN+rVV10": {"on_each_member's_sign": {"agree": 2, "disagree": 0}, "on_each_pair's_order": {"agree": 1, "disagree": 0}, "mean_difference": 0.525, "mean_absolute_difference_as_percent_of_the_mean_size": 47.1, "mean_absolute_difference_in_changes_between_members_as_percent_of_their_mean_size": 60.0}}}, {"quantity": "the largest rise on the whole way from the reactants to the products, any desorption included, in eV", "methods_and_checks": ["A model of a step in thermal atomic layer etching. Materials and reagents are varied systematically, so this pair needn't be a known or workable etch. A star marks what is bound to the surface. Each gas is the one written molecule, though some would condense or form dimers, as those of Al and Ga do strongly. Plane-wave PAW DFT on slabs in the DFT code, with no zero-point terms. A learned potential proposed the structures, r²SCAN+rVV10 converged them, and any other method is a single point on those. This sort missed our check against the temperatures at which chlorosilanes begin to exchange Cl for F on fluoride powders, which tests only an order. Over 14 cases, the path's highest point over the free reagent in r²SCAN+rVV10 put 16 of 22 like pairs (73%) in the measured order, where the mark was 75% and chance gives 50%. No other reagent or sort of surface was tested. Si(CH₃)₄, which doesn't react, lay above SiCl₄ on 5 of the 5 fluorides that have both values, where the mark was 5 of 6. No single step's measured barrier was found. RPBE has no dispersion term, so can put a state that dispersion binds, as it does a large adsorbed molecule, far too high. The methods' agreement is therefore also counted without it. A search with twice the effort and another seed led DFT to a highest saddle or a product over 0.1 eV lower in 8 of 28 repeated cases (by up to 1.19 eV), and to another sort of outcome in 3. On bare oxides alone, it found a lower one in 4 of 7. "], "members": [{"member": "SiCl₄", "note": "F* + SiCl₄ → Cl* + SiFCl₃. Si goes to a terminal F of the same Sn atom. Its own record lists a doubt.", "r²SCAN+rVV10": 1.14, "HSE06-D3(BJ)": 1.24, "rev-vdW-DF2": 1.12, "RPBE": 1.97}, {"member": "SiHCl(CH₃)₂", "note": "F* + SiHCl(CH₃)₂ → Cl* + SiHF(CH₃)₂. Si goes to a terminal F of the same Sn atom. Its own record lists a doubt.", "r²SCAN+rVV10": 1.09, "HSE06-D3(BJ)": 1.17, "rev-vdW-DF2": 1.08, "RPBE": 1.73}], "agreement": {"margin": 0.03, "all methods but RPBE": {"on_each_member's_sign": {"agree": 2, "disagree": 0}, "on_each_pair's_order": {"agree": 1, "disagree": 0}}, "all methods": {"on_each_member's_sign": {"agree": 2, "disagree": 0}, "on_each_pair's_order": {"agree": 1, "disagree": 0}}, "HSE06-D3(BJ) against r²SCAN+rVV10": {"on_each_member's_sign": {"agree": 2, "disagree": 0}, "on_each_pair's_order": {"agree": 1, "disagree": 0}, "mean_difference": 0.09, "mean_absolute_difference_as_percent_of_the_mean_size": 8.1, "mean_absolute_difference_in_changes_between_members_as_percent_of_their_mean_size": 40.0}, "rev-vdW-DF2 against r²SCAN+rVV10": {"on_each_member's_sign": {"agree": 2, "disagree": 0}, "on_each_pair's_order": {"agree": 1, "disagree": 0}, "mean_difference": -0.015, "mean_absolute_difference_as_percent_of_the_mean_size": 1.3, "mean_absolute_difference_in_changes_between_members_as_percent_of_their_mean_size": 20.0}, "RPBE against r²SCAN+rVV10": {"on_each_member's_sign": {"agree": 2, "disagree": 0}, "on_each_pair's_order": {"agree": 1, "disagree": 0}, "mean_difference": 0.735, "mean_absolute_difference_as_percent_of_the_mean_size": 65.9, "mean_absolute_difference_in_changes_between_members_as_percent_of_their_mean_size": 380.0}}}, {"quantity": "the saddle's energy from the gas, in eV", "methods_and_checks": ["A model of a step in thermal atomic layer etching. Materials and reagents are varied systematically, so this pair needn't be a known or workable etch. A star marks what is bound to the surface. Each gas is the one written molecule, though some would condense or form dimers, as those of Al and Ga do strongly. Plane-wave PAW DFT on slabs in the DFT code, with no zero-point terms. A learned potential proposed the structures, r²SCAN+rVV10 converged them, and any other method is a single point on those. This sort missed our check against the temperatures at which chlorosilanes begin to exchange Cl for F on fluoride powders, which tests only an order. Over 14 cases, the path's highest point over the free reagent in r²SCAN+rVV10 put 16 of 22 like pairs (73%) in the measured order, where the mark was 75% and chance gives 50%. No other reagent or sort of surface was tested. Si(CH₃)₄, which doesn't react, lay above SiCl₄ on 5 of the 5 fluorides that have both values, where the mark was 5 of 6. No single step's measured barrier was found. RPBE has no dispersion term, so can put a state that dispersion binds, as it does a large adsorbed molecule, far too high. The methods' agreement is therefore also counted without it. A search with twice the effort and another seed led DFT to a highest saddle or a product over 0.1 eV lower in 8 of 28 repeated cases (by up to 1.19 eV), and to another sort of outcome in 3. On bare oxides alone, it found a lower one in 4 of 7. "], "members": [{"member": "SiCl₄", "note": "F* + SiCl₄ → Cl* + SiFCl₃. Si goes to a terminal F of the same Sn atom. Its own record lists a doubt.", "r²SCAN+rVV10": 0.69, "HSE06-D3(BJ)": 0.72, "rev-vdW-DF2": 0.77, "RPBE": 1.97}, {"member": "SiHCl(CH₃)₂", "note": "F* + SiHCl(CH₃)₂ → Cl* + SiHF(CH₃)₂. Si goes to a terminal F of the same Sn atom. Its own record lists a doubt.", "r²SCAN+rVV10": 0.6, "HSE06-D3(BJ)": 0.65, "rev-vdW-DF2": 0.62, "RPBE": 1.73}], "agreement": {"margin": 0.03, "all methods but RPBE": {"on_each_member's_sign": {"agree": 2, "disagree": 0}, "on_each_pair's_order": {"agree": 1, "disagree": 0}}, "all methods": {"on_each_member's_sign": {"agree": 2, "disagree": 0}, "on_each_pair's_order": {"agree": 1, "disagree": 0}}, "HSE06-D3(BJ) against r²SCAN+rVV10": {"on_each_member's_sign": {"agree": 2, "disagree": 0}, "on_each_pair's_order": {"agree": 1, "disagree": 0}, "mean_difference": 0.04, "mean_absolute_difference_as_percent_of_the_mean_size": 6.2, "mean_absolute_difference_in_changes_between_members_as_percent_of_their_mean_size": 22.2}, "rev-vdW-DF2 against r²SCAN+rVV10": {"on_each_member's_sign": {"agree": 2, "disagree": 0}, "on_each_pair's_order": {"agree": 1, "disagree": 0}, "mean_difference": 0.05, "mean_absolute_difference_as_percent_of_the_mean_size": 7.8, "mean_absolute_difference_in_changes_between_members_as_percent_of_their_mean_size": 66.7}, "RPBE against r²SCAN+rVV10": {"on_each_member's_sign": {"agree": 2, "disagree": 0}, "on_each_pair's_order": {"agree": 1, "disagree": 0}, "mean_difference": 1.21, "mean_absolute_difference_as_percent_of_the_mean_size": 186.8, "mean_absolute_difference_in_changes_between_members_as_percent_of_their_mean_size": 166.7}}}, {"quantity": "the adsorption energy, in eV", "methods_and_checks": ["A model of a step in thermal atomic layer etching. Materials and reagents are varied systematically, so this pair needn't be a known or workable etch. A star marks what is bound to the surface. Each gas is the one written molecule, though some would condense or form dimers, as those of Al and Ga do strongly. Plane-wave PAW DFT on slabs in the DFT code, with no zero-point terms. A learned potential proposed the structures, r²SCAN+rVV10 converged them, and any other method is a single point on those. This sort missed our check against the temperatures at which chlorosilanes begin to exchange Cl for F on fluoride powders, which tests only an order. Over 14 cases, the path's highest point over the free reagent in r²SCAN+rVV10 put 16 of 22 like pairs (73%) in the measured order, where the mark was 75% and chance gives 50%. No other reagent or sort of surface was tested. Si(CH₃)₄, which doesn't react, lay above SiCl₄ on 5 of the 5 fluorides that have both values, where the mark was 5 of 6. No single step's measured barrier was found. RPBE has no dispersion term, so can put a state that dispersion binds, as it does a large adsorbed molecule, far too high. The methods' agreement is therefore also counted without it. A search with twice the effort and another seed led DFT to a highest saddle or a product over 0.1 eV lower in 8 of 28 repeated cases (by up to 1.19 eV), and to another sort of outcome in 3. On bare oxides alone, it found a lower one in 4 of 7. "], "members": [{"member": "SiCl₄", "note": "F* + SiCl₄ → Cl* + SiFCl₃. Its own record lists a doubt.", "r²SCAN+rVV10": -0.45, "HSE06-D3(BJ)": -0.53, "rev-vdW-DF2": -0.34, "RPBE": 0.29}, {"member": "SiHCl(CH₃)₂", "note": "F* + SiHCl(CH₃)₂ → Cl* + SiHF(CH₃)₂. Its own record lists a doubt.", "r²SCAN+rVV10": -0.48, "HSE06-D3(BJ)": -0.52, "rev-vdW-DF2": -0.45, "RPBE": 0.14}], "agreement": {"margin": 0.03, "all methods but RPBE": {"on_each_member's_sign": {"agree": 2, "disagree": 0}, "on_each_pair's_order": {"agree": 0, "disagree": 0, "too_close_to_tell": 1}}, "all methods": {"on_each_member's_sign": {"agree": 0, "disagree": 2}, "on_each_pair's_order": {"agree": 0, "disagree": 0, "too_close_to_tell": 1}}, "HSE06-D3(BJ) against r²SCAN+rVV10": {"on_each_member's_sign": {"agree": 2, "disagree": 0}, "on_each_pair's_order": {"agree": 0, "disagree": 0, "too_close_to_tell": 1}, "mean_difference": -0.06, "mean_absolute_difference_as_percent_of_the_mean_size": 12.9, "mean_absolute_difference_in_changes_between_members_as_percent_of_their_mean_size": null}, "rev-vdW-DF2 against r²SCAN+rVV10": {"on_each_member's_sign": {"agree": 2, "disagree": 0}, "on_each_pair's_order": {"agree": 0, "disagree": 0, "too_close_to_tell": 1}, "mean_difference": 0.07, "mean_absolute_difference_as_percent_of_the_mean_size": 15.1, "mean_absolute_difference_in_changes_between_members_as_percent_of_their_mean_size": null}, "RPBE against r²SCAN+rVV10": {"on_each_member's_sign": {"agree": 0, "disagree": 2}, "on_each_pair's_order": {"agree": 0, "disagree": 0, "too_close_to_tell": 1}, "mean_difference": 0.68, "mean_absolute_difference_as_percent_of_the_mean_size": 146.2, "mean_absolute_difference_in_changes_between_members_as_percent_of_their_mean_size": null}}}, {"quantity": "the reaction energy, in eV", "methods_and_checks": ["A model of a step in thermal atomic layer etching. Materials and reagents are varied systematically, so this pair needn't be a known or workable etch. A star marks what is bound to the surface. Each gas is the one written molecule, though some would condense or form dimers, as those of Al and Ga do strongly. Plane-wave PAW DFT on slabs in the DFT code, with no zero-point terms. A learned potential proposed the structures, r²SCAN+rVV10 converged them, and any other method is a single point on those. This sort missed our check against the temperatures at which chlorosilanes begin to exchange Cl for F on fluoride powders, which tests only an order. Over 14 cases, the path's highest point over the free reagent in r²SCAN+rVV10 put 16 of 22 like pairs (73%) in the measured order, where the mark was 75% and chance gives 50%. No other reagent or sort of surface was tested. Si(CH₃)₄, which doesn't react, lay above SiCl₄ on 5 of the 5 fluorides that have both values, where the mark was 5 of 6. No single step's measured barrier was found. RPBE has no dispersion term, so can put a state that dispersion binds, as it does a large adsorbed molecule, far too high. The methods' agreement is therefore also counted without it. A search with twice the effort and another seed led DFT to a highest saddle or a product over 0.1 eV lower in 8 of 28 repeated cases (by up to 1.19 eV), and to another sort of outcome in 3. On bare oxides alone, it found a lower one in 4 of 7. "], "members": [{"member": "SiCl₄", "note": "F* + SiCl₄ → Cl* + SiFCl₃. Its own record lists a doubt.", "r²SCAN+rVV10": -0.77, "HSE06-D3(BJ)": -0.81, "rev-vdW-DF2": -0.73, "RPBE": -0.54}, {"member": "SiHCl(CH₃)₂", "note": "F* + SiHCl(CH₃)₂ → Cl* + SiHF(CH₃)₂. Its own record lists a doubt.", "r²SCAN+rVV10": -0.62, "HSE06-D3(BJ)": -0.68, "rev-vdW-DF2": -0.61, "RPBE": -0.41}], "agreement": {"margin": 0.03, "all methods but RPBE": {"on_each_member's_sign": {"agree": 2, "disagree": 0}, "on_each_pair's_order": {"agree": 1, "disagree": 0}}, "all methods": {"on_each_member's_sign": {"agree": 2, "disagree": 0}, "on_each_pair's_order": {"agree": 1, "disagree": 0}}, "HSE06-D3(BJ) against r²SCAN+rVV10": {"on_each_member's_sign": {"agree": 2, "disagree": 0}, "on_each_pair's_order": {"agree": 1, "disagree": 0}, "mean_difference": -0.05, "mean_absolute_difference_as_percent_of_the_mean_size": 7.2, "mean_absolute_difference_in_changes_between_members_as_percent_of_their_mean_size": 13.3}, "rev-vdW-DF2 against r²SCAN+rVV10": {"on_each_member's_sign": {"agree": 2, "disagree": 0}, "on_each_pair's_order": {"agree": 1, "disagree": 0}, "mean_difference": 0.025, "mean_absolute_difference_as_percent_of_the_mean_size": 3.6, "mean_absolute_difference_in_changes_between_members_as_percent_of_their_mean_size": 20.0}, "RPBE against r²SCAN+rVV10": {"on_each_member's_sign": {"agree": 2, "disagree": 0}, "on_each_pair's_order": {"agree": 1, "disagree": 0}, "mean_difference": 0.22, "mean_absolute_difference_as_percent_of_the_mean_size": 31.7, "mean_absolute_difference_in_changes_between_members_as_percent_of_their_mean_size": 13.3}}}]}